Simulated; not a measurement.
{"formula": "Co3RhSb4", "space_group": "P2/m", "property": "relaxed structure and formation energy", "method": {"name": "r²SCAN", "program": "dft", "known_error": "On magnetic metals in our tests, it missed measured formation enthalpies by 0.08 eV per atom and volumes by 2% on average. Its competing phases and elements may have used any of our builds. Put on one zero, their energies agreed within 0.13 meV per atom in nine of ten, but about one magnetic run in fifty ended in another state."}, "notes": ["A learned potential took the relaxation's first steps, and DFT finished it. No distortion of lower symmetry was looked for, except any that an order of spins or orbitals brings, so the crystal may be unstable against one.", "The values with spin–orbit coupling rest on a further run, with no atom moved and the spins started along c. All the others leave it out.", "The hull is built from a list of measured and predicted phases of these elements, in the same method. Most of those were relaxed by a learned potential and then loosely by DFT, which in a few left the potential's cell as it was.", "In our tests the cohesive energies of 22 transition metals missed by 0.4 eV per atom on average, and a compound carries its elements' errors in proportion.", "The states at the Fermi level are averaged over about 0.1 eV.", "A label such as Co1 counts that element's sites, in the structure's order.", "Our list of phases has no other structure of this formula, so none was compared.", "r²SCAN puts the magnetic metals Cr, Fe and Co too low in energy beside many of their compounds, so one that has been made can seem unstable, most of all where that element is among its competing phases. In our tests, the formation energies of CoSb, Co₂P, Zr₂Co, HfCo₂, FeGe, FeSi and Cr₃Si lay about 0.1 to 0.2 eV per atom above measured ones, but those of Pt's alloys with Cr or Fe (CrPt₃, FePt, FePt₃ and Fe₃Pt) lay about as far below.", "r²SCAN can give a metal moments that are too large, or that the real one lacks, and can choose the wrong order."], "values": {"formation_energy_eV_per_atom": -0.138, "energy_above_hull_meV_per_atom": 106, "cohesive_energy_eV_per_atom": 3.86, "band_gap_eV": 0.0, "states_at_fermi_level_per_eV_per_atom": 0.49, "unenhanced_sommerfeld_coefficient_mJ_per_K2_per_mol_of_atoms": 1.16, "density_g_per_cm3": 9.14, "volume_Å3_per_atom": 17.42, "magnetic_order": "antiferromagnetic", "kind_of_order_is_decided_in_this_method": true, "net_moment_μB_per_formula_unit": 0.0, "formation_energy_with_spin_orbit_eV_per_atom": -0.133, "band_gap_with_spin_orbit_eV": 0.0, "states_at_fermi_level_with_spin_orbit_per_eV_per_atom": 0.5, "dimensions_of_bonding": 3, "is_polar": false, "nearest_neighbours_Å": {"Co–Sb": 2.55, "Co–Rh": 2.64}, "neighbours": {"Co1": "6 Sb (2 at 2.55 and 4 at 2.59 Å) and 2 Co at 2.64 Å", "Co2": "6 Sb (4 at 2.61 and 2 at 2.62 Å) and 2 Co at 2.64 Å", "Co3": "6 Sb (4 at 2.59 and 2 at 2.63 Å) and 2 Rh at 2.64 Å", "Rh": "2 Co at 2.64 Å and 6 Sb (2 at 2.65 and 4 at 2.66 Å)", "Sb1": "4 Co (1 at 2.55, 2 at 2.59 and 1 at 2.62 Å) and 2 Rh at 2.66 Å", "Sb2": "5 Co (2 at 2.59, 2 at 2.61 and 1 at 2.63 Å) and 1 Rh at 2.65 Å"}, "shortest_distances_of_other_pairs_Å": {"Sb–Sb": 3.39, "Rh–Rh": 3.9}, "lowest_mixture_of_other_formulas": [{"formula": "RhSb3", "space_group": "Im-3", "share_of_atoms": 0.444, "formation_energy_eV_per_atom": -0.443, "structure_is_from": "the Materials Project"}, {"formula": "Co", "share_of_atoms": 0.333}, {"formula": "Co3RhSb12", "space_group": "R-3", "share_of_atoms": 0.222, "formation_energy_eV_per_atom": -0.213, "structure_is_by_analogy": true}], "energy_above_that_mixture_meV_per_atom": 106}, "structure": {"cell": {"a": 5.279, "b": 3.905, "c": 6.76, "beta": 89.99}, "sites": [["Co", "1a", 0, 0, 0], ["Co", "1d", 0.5, 0, 0], ["Co", "1f", 0, 0.5, 0.5], ["Rh", "1h", 0.5, 0.5, 0.5], ["Sb", "2m", 0.2362, 0, 0.6709], ["Sb", "2n", 0.2456, 0.5, 0.1616]], "relaxed_in": "r²SCAN", "before_relaxation": {"source": "a calculated one from the Open Quantum Materials Database", "space_group": "P2/m", "cell": {"a": 5.314, "b": 3.908, "c": 6.758, "beta": 90.11}, "sites": [["Co", "1a", 0, 0, 0], ["Co", "1d", 0.5, 0, 0], ["Co", "1f", 0, 0.5, 0.5], ["Rh", "1h", 0.5, 0.5, 0.5], ["Sb", "2m", 0.2358, 0, 0.6725], ["Sb", "2n", 0.2464, 0.5, 0.1591]]}}, "notes_on_the_results": {"notes": ["The formation energy is relative to ferromagnetic fcc Co (lower in r²SCAN than its usual form), fcc Rh and rhombohedral Sb."]}, "run_times": {"relaxation_and_ground_state": ["The learned potential PET-OMat, first guess at the structure, which DFT may not use (8 atoms): 10 s on 4 vCPUs (AMD EPYC).", "r²SCAN single point (8 atoms, 72 k-points, spin-polarised): 3.0 min on 4 vCPUs (AMD EPYC).", "r²SCAN single point, 2 runs (16 atoms, 150 k-points, spin-polarised, light settings): 2.0 to 2.6 min each on 16 vCPUs (AMD EPYC).", "r²SCAN relaxation, 4 runs (spin-polarised, 5 steps): from 26 s (8 atoms, 280 k-points) to 59 s (16 atoms, 150 k-points) on 16 vCPUs (AMD EPYC), summing to 2.5 min.", "r²SCAN single point (8 atoms, 300 k-points, light settings): 14 s on 4 vCPUs (AMD EPYC).", "r²SCAN single point, 20 runs (spin-polarised): from 9 s (8 atoms, 300 k-points, light settings) to 99 s (16 atoms, 320 k-points) on 16 vCPUs (AMD EPYC), summing to 11 min.", "r²SCAN single point with band energies, 2 runs (16 atoms, 320 k-points, bands at 245 k-points, spin-polarised): 1.8 to 2.1 min each on 16 vCPUs (AMD EPYC).", "r²SCAN single point with density of states (16 atoms, 72 k-points, 576-point k-mesh for the density of states, spin-polarised): 37 s on 16 vCPUs (AMD EPYC).", "r²SCAN+SOC single point with density of states (16 atoms, 72 k-points, 576-point k-mesh for the density of states): 3.7 min on 16 vCPUs (AMD EPYC).", "Together these used 7.1 vCPU-hours."]}}